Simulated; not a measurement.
{"formula": "NaLi2ScBr6", "space_group": "C2", "property": "orbital make-up of the electronic states", "method": {"name": "r²SCAN+rVV10, with Löwdin's projections of the states", "program": "our DFT code", "known_error": "In our tests on 61 crystals, our DFT code and VASP agreed within 0.05 eV on a centre and 1 point on a share nine times in ten, but another choice of orbitals often changes a share by 10 to 60% of itself, and typically moves a centre by 0.1 eV, or by 0.3 for an early metal's d and 0.7 for a metal's p."}, "notes": ["Our DFT code projects the states on free atoms' orbitals, made orthogonal by Löwdin's method, and our own script averages over energy, so counts and shares are approximate.", "A shell's centre is the mean energy of the middle 80% of its filled states, over all its element's atoms, and its marks are the means around their 10% and 90% points. Its count includes its share of the bonds, so a formally empty shell has one too.", "Energies are from the valence-band top, and states are counted down to −17 eV. A shell may have gaps between its marks, so its centre is a mean and needn't be a level. Weight in a distant band can pull a mark far out, and the centre too.", "The shares of the highest filled and the lowest empty state are means over any states that are degenerate with them. Those within 0.3 eV can differ, since a flatter band nearby can outweigh that state.", "The rest of the states lies in shells that aren't named, such as most elements' outer s, or in no orbital, as between the atoms. Most metals' empty p shells aren't projected on, so their neighbours' counts and shares take in part of that weight.", "The d shell of Sc is wide enough to take in part of the neighbours' states, so its weight in the filled states can be too high.", "These states are calculated without spin–orbit coupling, which would split Br 4p.", "The remaining notes are on the crystal's structure and ground state.", "The gap of a halide in r²SCAN+rVV10 is typically 25 to 35% too narrow, by our tests."], "values": {"filled_shells": {"Sc 3d": {"electrons_per_atom": 1.5, "centre_eV": null, "lower_mark_eV": null, "upper_mark_eV": -1.0}, "Br 4p": {"electrons_per_atom": 5.6, "centre_eV": -1.33, "lower_mark_eV": -2.6, "upper_mark_eV": -0.3}}, "shares_within_0.3_eV_of_the_valence_band_top_percent": {"Br 4p": 99, "the rest": 1}, "shares_within_0.3_eV_of_the_conduction_band_bottom_percent": {"Sc 3d": 88, "Br 4p": 9, "the rest": 3}, "shares_of_the_highest_filled_state_percent": {"Br 4p": 99, "the rest": 1}, "shares_of_the_lowest_empty_state_percent": {"Sc 3d": 89, "Br 4p": 6, "the rest": 5}}, "structure": {"cell": {"a": 6.712, "b": 11.621, "c": 7.089, "beta": 108.9}, "sites": [["Na", "2a", 0, 0, 0], ["Li", "2b", 0, 0.5032, 0.5], ["Li", "2b", 0, 0.8389, 0.5], ["Sc", "2b", 0, 0.1702, 0.5], ["Br", "4c", 0.2406, 0.0086, 0.7274], ["Br", "4c", 0.2392, 0.3325, 0.7249], ["Br", "4c", 0.2485, 0.1707, 0.2755]], "relaxed_in": "r²SCAN+rVV10", "starting_structure": "a calculated one, made by putting other elements into a structure from the Materials Project or the Crystallography Open Database and relaxing it with the learned potential PET-OMat"}, "ground_state": {"method": "r²SCAN+rVV10", "program": "our DFT code", "energy_above_hull_meV_per_atom": 4, "magnetic_order": "none"}, "notes_on_the_results": {"notes": ["Part of Sc 3d lies far down, among the s bands, which pull its lower mark down to −8.7 eV, and can pull its centre too, which comes out at −2.01 eV, so neither is given as a value."]}, "run_times": {"this_property": ["Our DFT code, r²SCAN+rVV10 single point with density of states (10 atoms, 100 k-points, 900-point k-mesh for the density of states): 45 s on 16 vCPUs (Intel Xeon)."]}}